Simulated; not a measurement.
{"formula": "ScSbTe", "space_group": "I4/mmm", "property": "optical response and colour of a metal", "method": {"name": "r²SCAN+rVV10", "program": "dft", "known_error": "In our tests on 21 metals, its reflectance near 633 nm missed the measured one by 4 percentage points in the median, but by 19 to 28 in copper, TiN and AuAl₂, and in an earlier test by 38 in VN."}, "notes": ["The spectrum is that of independent particles, without local fields or spin–orbit coupling. The free electrons' damping isn't calculated, but taken as 0.1 eV. The transitions between bands are smeared by 0.1 eV, and their lifetimes, which would smooth peaks and dips, are left out.", "A reflectance is a flat surface's at normal incidence, and the colour is that of its mirror reflection in daylight. They and ε are means over polarisations. The film is free-standing and has that mean ε, and the sunlight is AM1.5G. The sphere is far smaller than the wavelength, and a value for a range is a mean over photon energy. The dip is the lowest clear local minimum from 390 to 750 nm, and its place is only rough.", "The lowest plasmon is taken as the first energy at which ε₁ rises through zero with an ε₂ under 2, or under 5 if that zero is sharp. The strongest peak of energy loss can lie far higher. Over 8 eV ε₁ often grazes zero, so the plasmon can be many eV wide, and another zero could have counted. Its energy hasn't been tested against measurement."], "values": {"unscreened_plasma_energy_of_free_electrons_eV": 3.56, "least_unscreened_plasma_energy_over_polarisations_eV": 0.64, "polarisation_of_plasmon_and_onset": "across c", "lowest_plasmon_eV": 16.41, "interband_onset_eV": null, "reflectance_percent": {"450 nm": 49, "550 nm": 49, "633 nm": 52, "650 nm": 52}, "permittivity_at_633_nm": {"ε1": 3.7, "ε2": 16}, "dip_in_reflectance": {"wavelength_nm": 500, "reflectance_percent": 47}, "interband_ε2": {"0.5 eV": 26, "0.75 eV": 10, "1 eV": 17, "1.25 eV": 13, "1.5 eV": 19, "2 eV": 16, "3 eV": 18, "5 eV": 7.4}, "colour_CIELAB": {"L*": 76, "a*": 2, "b*": 0, "C*": 2}, "sunlight_absorbed_by_an_opaque_piece_percent": 45, "daylight_through_a_10_nm_film_percent": 28, "width_of_hyperbolic_range_eV": 0.61, "absorption_of_a_small_sphere_in_water_um2_per_um3": {"400 to 700 nm": 13, "700 to 1350 nm": 5.2}, "mean_interband_ε2_from_800_to_2500_nm": 14}, "structure": {"cell": {"a": 4.132, "c": 17.845}, "sites": [["Sc", "4e", 0, 0, 0.1405], ["Sb", "4c", 0, 0.5, 0], ["Te", "4e", 0, 0, 0.3106]], "relaxed_in": "r²SCAN+rVV10", "starting_structure": "a calculated one from the Alexandria database"}, "ground_state": {"method": "r²SCAN+rVV10", "program": "dft", "energy_above_hull_meV_per_atom": 83, "magnetic_order": "none"}, "notes_on_the_results": {"notes": ["The free electrons' plasma energy is 3.56 eV (4.3 across c and 0.6 along c). The plasmon is given for light polarised across c, where the crystal conducts best. That polarisation's ε₁ first rises through zero at 1.37 eV, but with an ε₂ of 18 that is too damped to count as a plasmon. The lowest zero that is sharp, or has little loss, is the plasmon at 16.41 eV.", "Up to 8 eV, the mean ε₂ of the transitions between bands has local peaks of 20 at 1.6 eV and 5.8 at 7.2 eV. For light polarised across c, the ε₂ of the transitions between bands is already over 1 at 0.3 eV, the lowest energy that is looked at, so no onset is given. A clear window, in which it stays under 1 just above the plasmon, is looked for only where the plasmon lies under 5 eV.", "At 633 nm, by axis, ε is −3.1 + 17i across c and 17 + 14i along c. Depending on the polarisation, it reflects 55% across c and 44% along c, a contrast of 11 points.", "The absorption of a small sphere of it in water has no strong, clear peak between 0.5 and 5 eV, but rises to 69 μm² per μm³ by 5 eV. The sphere's plasmon needs ε₁ near −3.5 and a small ε₂.", "From 0.31 eV to 0.92 eV the crystal is hyperbolic: ε₁ is negative for one polarisation and positive for another, and in both larger in size than ε₂. The loss matters least at 0.59 eV, where ε is −103 + 28i across c and 23 + 6.1i along c. Its lower end is set by the negative ε₁, and just beyond it ε is −372 + 383i across c. Its upper end is set by the negative ε₁, and just beyond it ε is −16 + 17i across c."]}, "run_times": {"this_property": ["r²SCAN+rVV10 single point with independent-particle optics (6 atoms, 512 k-points, 95 bands, k·p interpolation between the k-points): 57 s on 4 vCPUs (AMD EPYC)."]}}